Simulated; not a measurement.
{"material": "amorphous SiO₂/largely crystalline HfO₂ with an oxide layer of 75% Lu and 25% Sn", "family": "dipole layers between amorphous silica and largely crystalline hafnia", "design": {"dopant": "Sn", "codopant": "Lu", "share": 75}, "added_cations_1e14_per_cm2": {"Lu": 5.44, "Sn": 1.81}, "method": "Learned potentials made this structure. NEP89 quenched the two films, and PET-MAD relaxed them, and then, with every mass set to 25 u, melted the middle of the stack at 5000 K, held it at 3200 K for 4.5 ps, cooled it to 1400 K in 9 ps and then to 100 K, and relaxed it. r²SCAN at 500 eV (PAW, Γ point, dipole correction) then relaxed it for up to 12 steps, towards 0.12 eV/Å. Atoms tagged 0 stayed where the potentials put them, and those tagged 2 moved as one body. The undoped stacks' and crystalline oxides' values were calculated beforehand in the DFT code, with the same PAW files. A threshold shift is the vacuum step of a blank, which is the same stack with a layer of HfO₂, less this stack's.", "check_against_measurements": "This method missed its check: for six elements, differences between mean shifts were 0.32 V off, where 0.25 was allowed and predicting no change gives 0.44. That supports a large change's direction, and not its size. The other quantities are unchecked. No measured shift was compared for Lu. No measured shift was compared for Sn.", "limits": "There is no silicon channel, gate metal or fixed charge, and the layer was put at the interface by hand. The potentials have no explicit long-range electrostatics. PET-MAD's energies favour large dipoles more than r²SCAN's do, so it probably exaggerates differences between layers. The slab's free faces can set its gap. The melt's height is fixed by an assumed volume for each oxide, which the added thickness mostly repeats.", "note": "This is one small glass. Its step scatters from glass to glass by 0.6 to 1.2 V, depending on the layer, so only the mean of many is a prediction. A state's shares are as the DFT code divides it among the atoms, and another division would give other shares.", "zero_of_the_shifts": "The blank only adds HfO₂ to HfO₂, which should shift nothing, yet its vacuum step lies 0.26 ± 0.05 V from that of the stack with no layer, for an unknown cause. So the zero of these shifts is unsure by about that much, and those from the blank were mostly more negative than the measured ones.", "threshold_shift_of_all_cells_V": {"mean": -0.332, "standard_error": 0.072, "cells": 120, "mean_from_the_stack_with_no_layer": -0.061}, "r2SCAN": {"vacuum_step_hafnia_less_silica_eV": -1.401, "slab_gap_eV": 2.318, "highest_filled_state_shares": {"Si": 0.01, "O": 0.91, "Hf": 0.02, "Sn": 0.0, "Lu": 0.06}, "lowest_empty_state_shares": {"Si": 0.0, "O": 0.51, "Hf": 0.04, "Sn": 0.42, "Lu": 0.03}, "threshold_shift_V": 0.439, "largest_force_left_eV_per_angstrom": 0.062, "dopants": {"Lu": {"effective_coordination_number": 5.3, "oxygen_bond_angstrom": 2.207, "share_of_its_oxygens_on_Si": 0.21, "share_of_its_oxygens_on_Hf": 0.72}, "Sn": {"effective_coordination_number": 4.96, "oxygen_bond_angstrom": 2.038, "share_of_its_oxygens_on_Si": 0.0, "share_of_its_oxygens_on_Hf": 0.91}}, "Si_O_Si_bridges": 44, "oxygens_on_one_Si": 8, "O_O_bonds": 0}, "structure_from_the_learned_potentials": {"cell_angstrom": [10.5, 10.5, 29.0], "elements": "Si O Si O O Si Si O Si O O O O Si O Si O O O O Si O Si O O Si Si Si O O O O Si O O Si O O O Si O O O Si O Si O O O O O O O Si Si O O O O O O O Si Si Si O Si O O Si O O Hf Hf Hf Hf Hf O O O Hf Hf O Hf Hf O O O O O O Hf O O O O O O Hf Hf O Hf O O O O O O Hf O O O Hf O Hf O Hf Hf O O O O O Hf O Hf O O O O O Hf Hf O Hf Hf O O O O O O O O Sn O Lu O O O Lu O Lu O O O O O O Lu O Lu Sn Lu O", "tags": "111100101001000000000101111000010101001010100010101100110001111111110011222122222111221121121212111112121112121222121121221212121221122121112122111111111111111111111", "positions_angstrom": [[7.385, 4.85, 9.147], [7.006, 1.929, 11.985], [0.207, 1.881, 11.16], [9.701, 8.437, 14.863], [0.617, 8.298, 5.767], [5.634, 7.336, 8.448], [6.551, 3.428, 11.656], [6.863, 6.361, 8.897], [0.661, 8.21, 14.19], [8.092, 10.269, 7.843], [0.619, 5.64, 5.903], [4.747, 7.764, 9.724], [3.835, 1.949, 5.277], [0.667, 4.243, 6.733], [4.625, 6.351, 7.622], [8.202, 0.136, 6.249], [4.425, 3.103, 7.518], [7.179, 9.641, 5.437], [0.771, 4.534, 8.331], [8.822, 2.155, 8.478], [4.677, 1.736, 8.357], [6.459, 3.885, 10.085], [8.435, 2.931, 7.111], [2.454, 10.344, 9.994], [7.793, 4.324, 12.287], [3.687, 6.838, 10.566], [4.437, 5.059, 12.933], [1.352, 7.004, 6.363], [7.817, 1.752, 6.126], [5.42, 7.312, 5.275], [9.778, 3.491, 6.411], [9.67, 1.179, 12.2], [3.579, 0.453, 5.92], [7.812, 10.204, 13.164], [2.006, 3.444, 6.3], [3.095, 1.007, 10.979], [9.753, 10.49, 5.768], [1.272, 7.04, 7.996], [4.557, 6.106, 11.682], [5.799, 8.831, 5.842], [3.741, 0.583, 12.367], [2.869, 7.014, 5.814], [2.897, 5.733, 9.625], [7.788, 0.97, 8.892], [6.238, 1.427, 8.681], [0.658, 9.84, 6.265], [8.725, 5.117, 10.038], [2.009, 0.063, 5.71], [0.519, 6.317, 10.418], [0.725, 9.852, 7.874], [0.304, 8.904, 10.235], [7.995, 0.324, 10.366], [3.978, 0.544, 7.498], [3.627, 3.347, 6.122], [0.911, 7.736, 11.174], [0.183, 1.033, 9.777], [5.976, 8.555, 7.435], [4.214, 4.76, 5.524], [7.401, 4.099, 7.634], [1.357, 6.862, 14.779], [9.964, 5.227, 12.859], [3.979, 1.837, 9.848], [9.297, 4.63, 11.525], [1.362, 5.848, 9.108], [8.103, 0.726, 11.964], [5.162, 3.682, 12.389], [0.945, 10.146, 9.442], [4.114, 7.808, 16.221], [4.566, 9.791, 5.359], [4.319, 6.324, 6.019], [10.194, 3.382, 11.008], [2.537, 7.78, 11.196], [6.831, 4.424, 22.193], [9.419, 2.671, 23.291], [4.168, 9.674, 23.284], [10.067, 2.493, 15.973], [9.421, 9.671, 23.289], [8.272, 0.925, 23.717], [5.422, 6.172, 21.708], [2.7, 6.173, 21.904], [1.585, 4.424, 22.195], [5.033, 6.145, 19.665], [4.056, 4.376, 19.96], [10.424, 2.678, 19.492], [9.418, 6.17, 23.291], [5.462, 4.427, 23.668], [1.107, 2.611, 17.749], [1.338, 4.34, 19.971], [0.212, 7.926, 23.657], [0.932, 7.915, 19.985], [3.964, 7.901, 19.768], [1.585, 7.924, 22.188], [6.458, 2.727, 17.979], [8.27, 4.424, 23.719], [6.736, 0.586, 15.922], [0.211, 4.42, 23.665], [1.212, 6.003, 17.991], [1.381, 1.011, 19.98], [1.5, 4.869, 14.663], [2.688, 0.922, 18.053], [6.55, 0.939, 20.076], [6.834, 7.919, 22.189], [8.946, 9.239, 18.566], [2.698, 2.676, 21.908], [9.303, 4.366, 19.766], [2.859, 4.665, 16.073], [6.312, 9.681, 18.103], [0.173, 2.666, 21.709], [5.139, 2.69, 19.576], [7.952, 6.17, 21.897], [6.599, 7.929, 20.048], [5.419, 2.682, 21.708], [6.835, 0.924, 22.19], [2.698, 9.675, 21.896], [0.115, 9.822, 19.514], [5.461, 0.926, 23.656], [8.306, 9.815, 15.102], [5.082, 9.675, 19.67], [8.272, 7.917, 23.717], [9.02, 2.864, 17.805], [7.947, 2.676, 21.903], [3.021, 7.928, 23.714], [3.421, 0.719, 16.019], [4.168, 2.676, 23.294], [9.364, 1.0, 19.67], [1.582, 0.924, 22.19], [8.359, 2.792, 14.88], [3.021, 0.922, 23.715], [7.2, 8.413, 16.096], [0.17, 9.675, 21.704], [5.462, 7.924, 23.66], [7.52, 7.939, 18.095], [7.754, 4.519, 18.28], [3.021, 4.427, 23.725], [4.17, 6.174, 23.293], [0.012, 6.045, 19.543], [5.421, 9.67, 21.701], [3.82, 9.717, 18.031], [7.201, 4.811, 16.28], [6.599, 4.445, 20.007], [0.177, 6.169, 21.71], [10.185, 4.561, 15.635], [0.212, 0.919, 23.663], [7.944, 9.671, 21.907], [2.495, 4.366, 18.123], [3.704, 2.757, 18.029], [2.654, 7.855, 17.912], [8.862, 6.404, 18.386], [6.264, 6.238, 18.05], [0.299, 7.898, 12.612], [8.433, 4.867, 14.509], [4.019, 0.954, 19.72], [7.814, 0.867, 18.194], [5.332, 5.583, 14.151], [2.89, 4.726, 13.223], [1.143, 2.538, 14.702], [9.391, 0.577, 16.235], [1.765, 1.844, 11.615], [3.759, 5.948, 18.069], [4.939, 5.885, 16.196], [1.305, 9.814, 17.942], [2.438, 0.884, 14.122], [6.261, 2.613, 15.612], [5.033, 9.698, 16.28], [1.536, 9.558, 14.278]]}, "structure_after_r2SCAN": {"cell_angstrom": [10.5, 10.5, 29.0], "elements": "Si O Si O O Si Si O Si O O O O Si O Si O O O O Si O Si O O Si Si Si O O O O Si O O Si O O O Si O O O Si O Si O O O O O O O Si Si O O O O O O O Si Si Si O Si O O Si O O Hf Hf Hf Hf Hf O O O Hf Hf O Hf Hf O O O O O O Hf O O O O O O Hf Hf O Hf O O O O O O Hf O O O Hf O Hf O Hf Hf O O O O O Hf O Hf O O O O O Hf Hf O Hf Hf O O O O O O O O Sn O Lu O O O Lu O Lu O O O O O O Lu O Lu Sn Lu O", "tags": "111100101001000000000101111000010101001010100010101100110001111111110011222122222111221121121212111112121112121222121121221212121221122121112122111111111111111111111", "positions_angstrom": [[7.381, 4.856, 9.103], [7.089, 1.986, 11.93], [0.238, 1.892, 11.118], [9.628, 8.488, 14.8], [0.617, 8.298, 5.767], [5.634, 7.336, 8.448], [6.595, 3.468, 11.608], [6.863, 6.361, 8.897], [0.576, 8.294, 14.063], [8.092, 10.269, 7.843], [0.619, 5.64, 5.903], [4.711, 7.807, 9.69], [3.835, 1.949, 5.277], [0.667, 4.243, 6.733], [4.625, 6.351, 7.622], [8.202, 0.136, 6.249], [4.425, 3.103, 7.518], [7.179, 9.641, 5.437], [0.771, 4.534, 8.331], [8.822, 2.155, 8.478], [4.677, 1.736, 8.357], [6.455, 3.906, 10.055], [8.435, 2.931, 7.111], [2.474, 10.324, 9.984], [7.84, 4.42, 12.175], [3.671, 6.855, 10.516], [4.425, 5.058, 12.793], [1.352, 7.004, 6.363], [7.817, 1.752, 6.126], [5.42, 7.312, 5.275], [9.778, 3.491, 6.411], [9.7, 1.206, 12.167], [3.579, 0.453, 5.92], [7.806, 10.18, 13.02], [2.006, 3.444, 6.3], [3.13, 0.99, 10.936], [9.753, 10.49, 5.768], [1.272, 7.04, 7.996], [4.612, 6.082, 11.551], [5.799, 8.831, 5.842], [3.783, 0.587, 12.326], [2.869, 7.014, 5.814], [2.881, 5.736, 9.611], [7.788, 0.97, 8.892], [6.238, 1.427, 8.681], [0.658, 9.84, 6.265], [8.766, 5.098, 9.927], [2.009, 0.063, 5.71], [0.49, 6.302, 10.4], [0.725, 9.852, 7.874], [0.311, 8.91, 10.194], [8.031, 0.302, 10.338], [3.978, 0.544, 7.498], [3.627, 3.347, 6.122], [0.881, 7.735, 11.128], [0.224, 1.051, 9.747], [5.976, 8.555, 7.435], [4.214, 4.76, 5.524], [7.401, 4.099, 7.634], [1.297, 6.955, 14.626], [10.033, 5.257, 12.758], [3.976, 1.861, 9.84], [9.365, 4.668, 11.396], [1.353, 5.845, 9.087], [8.142, 0.755, 11.888], [5.219, 3.667, 12.397], [0.966, 10.151, 9.419], [3.903, 8.023, 15.952], [4.566, 9.791, 5.359], [4.319, 6.324, 6.019], [10.262, 3.402, 10.961], [2.51, 7.739, 11.23], [6.668, 4.605, 21.916], [9.255, 2.852, 23.014], [4.005, 9.854, 23.007], [10.038, 2.647, 15.799], [9.257, 9.852, 23.012], [8.108, 1.106, 23.44], [5.259, 6.353, 21.431], [2.537, 6.354, 21.627], [1.421, 4.605, 21.918], [4.859, 6.351, 19.4], [3.887, 4.58, 19.693], [10.258, 2.843, 19.273], [9.254, 6.351, 23.014], [5.299, 4.608, 23.39], [0.872, 2.736, 17.478], [1.158, 4.514, 19.675], [0.048, 8.107, 23.38], [0.769, 8.095, 19.672], [3.788, 8.092, 19.499], [1.421, 8.105, 21.91], [6.209, 2.799, 17.673], [8.107, 4.605, 23.442], [6.427, 0.869, 15.435], [0.048, 4.6, 23.388], [1.014, 6.179, 17.714], [1.21, 1.197, 19.694], [1.396, 4.962, 14.397], [2.504, 1.098, 17.806], [6.363, 1.122, 19.812], [6.67, 8.1, 21.912], [8.768, 9.412, 18.313], [2.534, 2.857, 21.63], [9.136, 4.546, 19.51], [2.74, 4.801, 15.845], [6.134, 9.889, 17.806], [0.01, 2.847, 21.432], [4.909, 2.86, 19.34], [7.789, 6.351, 21.62], [6.415, 8.1, 19.737], [5.256, 2.863, 21.431], [6.672, 1.105, 21.912], [2.534, 9.856, 21.619], [-0.044, 9.994, 19.266], [5.297, 1.106, 23.379], [8.242, 9.869, 14.925], [4.893, 9.86, 19.401], [8.108, 8.098, 23.44], [8.734, 3.025, 17.533], [7.784, 2.857, 21.626], [2.858, 8.109, 23.437], [3.237, 0.938, 15.795], [4.005, 2.856, 23.017], [9.207, 1.172, 19.497], [1.419, 1.105, 21.913], [8.323, 2.987, 14.559], [2.858, 1.103, 23.438], [7.013, 8.588, 15.842], [0.007, 9.856, 21.426], [5.299, 8.105, 23.383], [7.318, 8.127, 17.85], [7.62, 4.751, 18.126], [2.857, 4.608, 23.447], [4.006, 6.355, 23.016], [-0.148, 6.24, 19.275], [5.257, 9.851, 21.424], [3.628, 9.903, 17.769], [6.927, 4.741, 15.984], [6.432, 4.592, 19.717], [0.014, 6.35, 21.433], [10.078, 4.699, 15.479], [0.048, 1.1, 23.386], [7.781, 9.852, 21.63], [2.331, 4.58, 17.889], [3.465, 2.945, 17.817], [2.428, 8.072, 17.66], [8.672, 6.578, 18.127], [6.116, 6.375, 17.73], [0.161, 7.93, 12.521], [8.416, 5.119, 14.269], [3.831, 1.127, 19.472], [7.68, 0.964, 18.11], [5.277, 5.636, 14.018], [2.865, 4.76, 13.044], [1.019, 2.706, 14.472], [9.127, 0.793, 16.018], [1.789, 1.822, 11.611], [3.557, 6.174, 17.834], [4.683, 6.114, 15.96], [1.098, 10.018, 17.66], [2.308, 1.007, 13.881], [6.713, 2.767, 15.7], [4.81, 9.909, 15.991], [1.404, 9.667, 14.105]]}, "run_times": ["melt and quench of 2 cells with the learned potential PET-MAD, 64 runs (165 atoms): 3,863 to 7,156 s each on 4 vCPUs (AMD EPYC).", "r²SCAN relaxation, 128 runs (165 atoms): 141 to 1,082 s each on 16 vCPUs (AMD EPYC, Intel Xeon).", "HSE06 single point, 4 runs (165 atoms): 471 to 678 s each on 16 vCPUs (AMD EPYC)."]}